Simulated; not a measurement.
{"formula": "Li2GeTeO6", "space_group": "R3", "property": "relaxed structure and formation energy", "method": {"name": "r²SCAN", "program": "dft", "known_error": "On oxides and halides in our tests, it missed measured formation enthalpies by 0.07 eV per atom and volumes by 1% on average. Its competing phases and elements may have used any of our builds. Put on one zero, their energies agreed within 0.13 meV per atom in nine of ten, but about one magnetic run in fifty ended in another state."}, "notes": ["A learned potential took the relaxation's first steps, and DFT finished it. No distortion of lower symmetry was looked for, except any that an order of spins or orbitals brings, so the crystal may be unstable against one.", "The values with spin–orbit coupling rest on a further run, with no atom moved. All the others leave it out.", "The hull is built from a list of measured and predicted phases of these elements, in the same method. Most of those were relaxed by a learned potential and then loosely by DFT, which in a few left the potential's cell as it was.", "A label such as Li1 counts that element's sites, in the structure's order.", "Our list of phases has no other structure of this formula, so none was compared.", "The relaxed crystal is itself among the listed phases, one from the Materials Project.", "The gap in r²SCAN is typically 20 to 30% too narrow, by our tests."], "structure": {"cell": {"a": 5.011, "c": 14.324}, "sites": [["Li", "3a", 0, 0, 0], ["Li", "3a", 0, 0, 0.2652], ["Ge", "3a", 0, 0, 0.4708], ["Te", "3a", 0, 0, 0.7905], ["O", "9b", 0.0147, 0.6395, 0.0552], ["O", "9b", 0.039, 0.3397, 0.5377]], "relaxed_in": "r²SCAN", "before_relaxation": {"source": "a calculated one from the Materials Project", "space_group": "R3", "cell": {"a": 5.08, "c": 14.632}, "sites": [["Li", "3a", 0, 0, 0], ["Li", "3a", 0, 0, 0.2648], ["Ge", "3a", 0, 0, 0.4731], ["Te", "3a", 0, 0, 0.7931], ["O", "9b", 0.0149, 0.6406, 0.0584], ["O", "9b", 0.0429, 0.3405, 0.5406]]}}, "values": {"formation_energy_eV_per_atom": -1.74, "energy_above_hull_meV_per_atom": 0, "cohesive_energy_eV_per_atom": 4.38, "band_gap_eV": 4.1, "gap_is_direct": false, "least_direct_gap_eV": 4.3, "density_g_per_cm3": 4.96, "volume_Å3_per_atom": 10.38, "magnetic_order": "none", "formation_energy_with_spin_orbit_eV_per_atom": -1.733, "band_gap_with_spin_orbit_eV": 4.11, "least_direct_gap_with_spin_orbit_eV": 4.3, "dimensions_of_bonding": 3, "is_polar": true, "nearest_neighbours_Å": {"Ge–O": 1.88, "Te–O": 1.92, "Li–O": 2.01}, "neighbours": {"Li1": "6 O (3 at 2.01 and 3 at 2.42 Å) [LiO₆ octahedron, uneven bonds, angles 68 to 105°]", "Li2": "6 O (3 at 2.04 and 3 at 2.34 Å) [LiO₆ octahedron, uneven bonds, angles 69 to 103°]", "Ge": "6 O (3 at 1.88 and 3 at 1.93 Å) [GeO₆ octahedron, angles 82 to 96°]", "Te": "6 O (3 at 1.92 and 3 at 1.94 Å) [TeO₆ octahedron, angles 81 to 96°]", "O1": "1 Te at 1.92 Å, 1 Ge at 1.93 Å and 2 Li at 2.01 and 2.34 Å", "O2": "1 Ge at 1.88 Å, 1 Te at 1.94 Å and 2 Li at 2.04 and 2.42 Å"}, "shortest_distances_of_other_pairs_Å": {"Li–Ge": 2.94, "Li–Li": 3.05}, "lowest_mixture_of_other_formulas": [{"formula": "Li2TeO4", "space_group": "P4_122", "share_of_atoms": 0.7, "formation_energy_eV_per_atom": -1.68, "structure_is_from": "the Materials Project"}, {"formula": "GeO2", "space_group": "P4_2/mnm", "share_of_atoms": 0.3, "formation_energy_eV_per_atom": -1.818, "structure_is_from": "the Materials Project"}], "energy_above_that_mixture_meV_per_atom": -19}, "measured": ["Measured: band gap 4.65 eV (powder, diffuse reflectance)."], "notes_on_the_results": {"notes": ["Through its 6 O, Li1 shares a face with 1 Te, edges with 3 Li, and corners with 6 Ge and 3 Te. Through its 6 O, Li2 shares a face with 1 Ge, edges with 3 Li, and corners with 3 Ge and 6 Te. Through its 6 O, Ge shares a face with 1 Li, edges with 3 Te, and corners with 9 Li. Through its 6 O, Te shares a face with 1 Li, edges with 3 Ge, and corners with 9 Li.", "The formation energy is relative to bcc Li, diamond Ge, trigonal Te and O₂ molecules.", "No moments survive from a start with parallel spins.", "The band gap is indirect, from a point near k = (0.3, −0.19, 0.2) to Γ. The least direct gap lies at a point near k = (0.04, −0.03, 0.05). Here k is in the reciprocal axes of the conventional cell."]}, "run_times": {"relaxation_and_ground_state": ["r²SCAN single point, 3 runs (10 atoms): from 10 s (98 k-points, spin-polarised) to 13 s (4×4×4 k-mesh) on 4 vCPUs, summing to 33 s.", "r²SCAN relaxation (10 atoms, 98 k-points, 7 steps): 23 s on 4 vCPUs (Intel Xeon Platinum 8175M).", "r²SCAN single point with band energies, 4 runs (10 atoms, 98 k-points): from 5 s (bands at 18 k-points) to 18 s (bands at 91 k-points) on 4 vCPUs, summing to 37 s.", "r²SCAN+SOC single point with band energies (10 atoms, 4×4×4 k-mesh, bands at 12 k-points): 16 s on 4 vCPUs (Intel Xeon Platinum 8259CL).", "Together these used 7.3 vCPU-minutes."]}}